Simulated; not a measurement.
{"formula": "CaSeO3", "space_group": "P2_1/c", "property": "refractive index and optical absorption", "method": {"name": "r²SCAN by independent particles, moved to HSE06's gap, without excitons, local fields, phonons or spin–orbit coupling", "program": "dft", "known_error": "In our tests on 54 crystals with direct gaps over 1.2 eV, it missed the refractive index measured below the gap by 3% on average, while Abbe numbers were about a quarter too high, and absorption near the edge was often only half the measured."}, "notes": ["Local fields, which are strong in a molecule or a molecular ion, would lower the index most along its bonds, and can halve the birefringence.", "Coordinates of k are in the reciprocal axes of the conventional cell.", "The remaining notes are on the crystal's structure and ground state.", "The gap in r²SCAN is typically 20 to 30% too narrow, by our tests."], "caution": "The crystal's structure or ground state is in some doubt; see the notes after the results.", "values": {"refractive_index_at_long_wavelengths": 1.83, "electronic_permittivity": 3.35, "refractive_index_at_589_nm": 1.86, "refractive_index_at_589_nm_by_polarisation": {"at 9° from a": 1.77, "along b": 1.88, "nearly perpendicular to the ab plane": 1.93}, "birefringence_at_long_wavelengths": 0.147, "birefringence_at_589_nm": 0.156, "abbe_number": 42, "onset_of_direct_absorption_at_1_per_μm_eV": 6.08, "onset_above_band_gap_eV": 0.26, "onset_of_direct_absorption_at_10_per_μm_eV": 6.14, "direct_absorption_at_589_nm_per_μm": 0, "efficiency_of_an_ideal_solar_cell_0.5_μm_thick_by_direct_absorption_percent": 0.0}, "structure": {"cell": {"a": 6.399, "b": 6.795, "c": 8.186, "beta": 127.24}, "sites": [["Ca", "4e", 0.1501, 0.1283, 0.3755], ["Se", "4e", 0.3549, 0.6625, 0.5978], ["O", "4e", 0.086, 0.6853, 0.981], ["O", "4e", 0.2109, 0.028, 0.9309], ["O", "4e", 0.397, 0.5841, 0.813]], "relaxed_in": "r²SCAN", "starting_structure": "a calculated one from the Materials Project"}, "ground_state": {"method": "r²SCAN", "program": "dft", "energy_above_hull_meV_per_atom": 0, "magnetic_order": "none"}, "notes_on_the_results": {"notes": ["Every transition is moved up by 1.04 eV, which makes the least direct gap 6.08 eV, as in HSE06. The band gap in HSE06 is 5.82 eV, and without phonons nothing is absorbed between the two.", "The transition across r²SCAN's least direct gap, at a point near k = (0.42, 0, −0.73), is weak: its Kane energy 2|p|²/m is 0.21 eV, as a mean over polarisations. The first transition at that point whose mean Kane energy is 1 eV or more lies 0.08 eV higher. But absorption is strong just above that gap, so the transition across the least direct gap doesn't describe the edge.", "The polarisations' onsets lie close together: their spread, from where one reaches 1 per μm to where all do, is 0.03 eV.", "Up to 13 eV, the mean ε₂, smoothed, has peaks of 4.6 at 7.7 eV, 3.8 at 9.1 eV and 3.9 at 11.9 eV.", "The onsets share the error of HSE06's gap. In our tests on crystals other than halides to which it gave 4 to 6 eV, HSE06 missed 14 measured band gaps by 0.4 eV on average, nearly always too narrow, and 28 edges of absorption by as much, either way.", "The remaining notes are on the crystal's structure and ground state.", "Learned potentials relaxed some other structures of this formula and put them higher, and DFT didn't calculate them, so one may still be lower."]}, "run_times": {"this_property": ["HSE06 single point with band energies (20 atoms, 3×3×3 k-mesh, bands at 6 k-points): 67 s on 16 vCPUs (AMD EPYC).", "r²SCAN single point with independent-particle optics, 2 runs (20 atoms, 60 k-points): 20 s (1 k-point for the optics, 59 empty bands) and 6.4 min (81 empty bands) on 4 vCPUs (AMD EPYC).", "Together these used 45 vCPU-minutes."]}}